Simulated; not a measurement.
{"material": "amorphous Hf₀.₈Ba₀.₂O₁.₈ on InP", "family": "amorphous insulators on silicon, germanium and other cubic channels", "design": {"channel": "InP", "host": "Hf", "guest": "Ba", "share": 0.2, "nitrogen": 0}, "what": "one periodic stack of amorphous Hf₀.₈Ba₀.₂O₁.₈ and InP(001), with two interfaces", "formula": "Ba10Hf40In48O102P40", "method": "A stack is periodic, with two abrupt interfaces on InP(001), and has no native oxide, interlayer, hydrogen or fixed charge. Both of the channel's faces end in In. The insulator has just enough extra anions to take the electrons of the faces' cut bonds. The insulator was melted and quenched between the faces by the learned potential PET-MAD, with every mass set to 25 u, under restraints that keep the channel whole, its back bonds free of anions, the anions apart and the film unpolarised. Then r²SCAN relaxed it for up to about eight steps at one k-point, with the channel's inner planes held, and lined up the two sides by the potentials at their atoms. The insulator's edges are medians over 6 cells of the glass alone, which PET-MAD quenched and r²SCAN relaxed. They are from PBE0 with 1/ε∞ of exact exchange, in one snapshot of PET-MAD's zero-point and 300 K vibrations. The channel's edges are HSE06's at r²SCAN's lattice, with the valence edge raised as spin–orbit coupling raises r²SCAN's. The code is our DFT code, but for the channel's lattice and spin–orbit shift and the glass's ε∞, which are VASP's.", "check_against_measurements": {"summary": "This method failed its check, against internal photoemission from one group on 12 channels and photoemission from seven groups on silicon. Between channels, a change in the insulator's conduction edge over the channel's valence edge was 0.68 eV off (root mean square), where 0.5 was allowed and predicting no change gives 0.70. A change of insulator was 0.69 eV off for electrons, against 0.64, and 0.87 for holes, against 0.92. Without silica, both were about twice as far off as predicting no change. Against internal photoemission, the conduction edges of insulators other than silica lay 0.5 eV too low on silicon, on average, and 0.5 eV too high on germanium. Barriers for holes were 0.7 eV too high on average, and Al₂O₃'s and HfO₂'s on silicon 0.9 to 2.3 eV too high. Nine of the alloy channels weren't compared, SiGe among them. The channel's gap, which the barrier for electrons subtracts, is unchecked, as are the density, the permittivity and the bonds.", "properties": {}}, "caveats": ["The potential feels no long-range field, and it sets where the ions near the interface end up, and so the interface's dipole. Melting eight pairs again in r²SCAN moved their mean barriers by up to 0.7 eV, and the standard errors leave that out.", "A stack has a gap if r²SCAN gives it over 0.3 eV at its one k-point. The others are averaged in, and the mean is unsound if they are the majority.", "By our own rule, a cell is partly crystallised if its cations' strongest Bragg peak is over half a perfect crystal's. Glassy ones have 0.15 to 0.4 of it, and some lie between.", "The hybrid's gaps of these glasses can miss those of real films by about 2 eV either way. Silica's is 9.9 eV against a measured 8.9 (Afanas'ev and Stesmans, 2000)."], "this_stack": {"electron_barrier_ev": 2.914, "hole_barrier_ev": 1.914, "r2scan_gap_at_one_k_point_ev": 1.704}, "mean_of_all_stacks": {"electron_barrier_ev": 2.68, "hole_barrier_ev": 2.147, "percent_with_a_gap": 100.0}, "partly_crystallised": false, "strongest_bragg_peak_of_the_cations": 0.205, "mean_atom_of_the_channel_faces": {"bonds_to_insulator_anions": 2.438, "bonds_to_insulator_cations": 0.062, "bonds_along_the_face": 0.0, "share_with_under_four_bonds": 0.0}, "largest_force_left_ev_angstrom": 0.068, "quench_ps": 13.8, "structure_from_learned_potential": {"lattice_angstrom": [[11.81, 0.0, 0.0], [0.0, 11.81, 0.0], [0.0, 0.0, 33.481]], "sites_fractional": [["In", 0.9843, 0.9812, 0.436], ["In", 0.2717, 0.2698, 0.4471], ["In", 0.9641, 0.5358, 0.4461], ["In", 0.2323, 0.7436, 0.4428], ["In", 0.4713, 0.9635, 0.4356], ["In", 0.7678, 0.2653, 0.4509], ["In", 0.5027, 0.4983, 0.4295], ["In", 0.7356, 0.749, 0.4408], ["P", 0.1154, 0.3839, 0.4082], ["P", 0.3651, 0.1234, 0.3997], ["P", 0.1253, 0.8713, 0.394], ["P", 0.3622, 0.6243, 0.3952], ["P", 0.6333, 0.3596, 0.397], ["P", 0.8774, 0.1344, 0.3994], ["P", 0.6197, 0.8733, 0.3923], ["P", 0.8598, 0.6336, 0.3915], ["In", 0.0055, 0.2555, 0.3556], ["In", 0.248, 0.0006, 0.3518], ["In", 0.9986, 0.7487, 0.3507], ["In", 0.2403, 0.4923, 0.3544], ["In", 0.4967, 0.2433, 0.3534], ["In", 0.752, 0.0048, 0.3534], ["In", 0.494, 0.7455, 0.3514], ["In", 0.7456, 0.4936, 0.3514], ["P", 0.125, 0.125, 0.3086], ["P", 0.375, 0.375, 0.3086], ["P", 0.125, 0.625, 0.3086], ["P", 0.375, 0.875, 0.3086], ["P", 0.625, 0.125, 0.3086], ["P", 0.875, 0.375, 0.3086], ["P", 0.625, 0.625, 0.3086], ["P", 0.875, 0.875, 0.3086], ["In", 0.0, 0.0, 0.2646], ["In", 0.25, 0.25, 0.2646], ["In", 0.0, 0.5, 0.2646], ["In", 0.25, 0.75, 0.2646], ["In", 0.5, 0.0, 0.2646], ["In", 0.75, 0.25, 0.2646], ["In", 0.5, 0.5, 0.2646], ["In", 0.75, 0.75, 0.2646], ["P", 0.125, 0.375, 0.2205], ["P", 0.375, 0.125, 0.2205], ["P", 0.125, 0.875, 0.2205], ["P", 0.375, 0.625, 0.2205], ["P", 0.625, 0.375, 0.2205], ["P", 0.875, 0.125, 0.2205], ["P", 0.625, 0.875, 0.2205], ["P", 0.875, 0.625, 0.2205], ["In", 0.0, 0.25, 0.1764], ["In", 0.25, 0.0, 0.1764], ["In", 0.0, 0.75, 0.1764], ["In", 0.25, 0.5, 0.1764], ["In", 0.5, 0.25, 0.1764], ["In", 0.75, 0.0, 0.1764], ["In", 0.5, 0.75, 0.1764], ["In", 0.75, 0.5, 0.1764], ["P", 0.125, 0.125, 0.1323], ["P", 0.375, 0.375, 0.1323], ["P", 0.125, 0.625, 0.1323], ["P", 0.375, 0.875, 0.1323], ["P", 0.625, 0.125, 0.1323], ["P", 0.875, 0.375, 0.1323], ["P", 0.625, 0.625, 0.1323], ["P", 0.875, 0.875, 0.1323], ["In", 0.0041, 0.9994, 0.0844], ["In", 0.254, 0.2455, 0.0882], ["In", 0.0022, 0.4986, 0.0883], ["In", 0.2502, 0.7575, 0.0864], ["In", 0.4923, 0.002, 0.0874], ["In", 0.7516, 0.2482, 0.0897], ["In", 0.5002, 0.4988, 0.0893], ["In", 0.7534, 0.7476, 0.0899], ["P", 0.1367, 0.3775, 0.0445], ["P", 0.3565, 0.1139, 0.0405], ["P", 0.1371, 0.8824, 0.0352], ["P", 0.3881, 0.6346, 0.0452], ["P", 0.6187, 0.3636, 0.046], ["P", 0.8726, 0.1323, 0.0423], ["P", 0.6282, 0.8753, 0.0489], ["P", 0.8689, 0.6161, 0.0462], ["In", 0.9967, 0.2667, 0.0023], ["In", 0.2241, 0.0303, 0.9775], ["In", 0.9903, 0.7511, 0.0055], ["In", 0.2502, 0.521, 0.0046], ["In", 0.5081, 0.2209, 0.0039], ["In", 0.7457, 0.9971, 0.003], ["In", 0.5393, 0.7355, 0.0017], ["In", 0.741, 0.484, 0.0017], ["O", 0.9211, 0.3524, 0.6], ["O", 0.3612, 0.8618, 0.7253], ["O", 0.4762, 0.5445, 0.7615], ["O", 0.3654, 0.3874, 0.5611], ["Ba", 0.7543, 0.6355, 0.7144], ["Hf", 0.8435, 0.8486, 0.9291], ["Ba", 0.1075, 0.9864, 0.5666], ["Hf", 0.9872, 0.9268, 0.682], ["O", 0.2898, 0.0006, 0.8067], ["O", 0.1185, 0.6065, 0.9756], ["O", 0.9957, 0.0435, 0.7358], ["O", 0.2622, 0.7583, 0.7852], ["O", 0.2644, 0.3431, 0.7339], ["O", 0.987, 0.2842, 0.7508], ["O", 0.4638, 0.8449, 0.5489], ["Ba", 0.568, 0.4498, 0.8248], ["O", 0.4605, 0.8276, 0.957], ["Hf", 0.5283, 0.9727, 0.9397], ["O", 0.8464, 0.8854, 0.4588], ["O", 0.8796, 0.8823, 0.9873], ["O", 0.6547, 0.0025, 0.5575], ["Hf", 0.0057, 0.0964, 0.7981], ["O", 0.4918, 0.8273, 0.7971], ["O", 0.8319, 0.9907, 0.6676], ["Hf", 0.6101, 0.5666, 0.5952], ["O", 0.5002, 0.1984, 0.5513], ["O", 0.9259, 0.2383, 0.9025], ["O", 0.8091, 0.4288, 0.7399], ["Hf", 0.0354, 0.1096, 0.9099], ["O", 0.7623, 0.4904, 0.5598], ["O", 0.2306, 0.0537, 0.7136], ["O", 0.3348, 0.0518, 0.5691], ["O", 0.3915, 0.8183, 0.4619], ["O", 0.6985, 0.9285, 0.9438], ["Hf", 0.7191, 0.5266, 0.5043], ["O", 0.5475, 0.995, 0.8823], ["O", 0.8547, 0.8846, 0.5366], ["Ba", 0.1848, 0.5189, 0.531], ["Hf", 0.2263, 0.923, 0.7526], ["O", 0.6449, 0.4425, 0.9494], ["O", 0.9114, 0.4183, 0.9814], ["O", 0.7524, 0.7448, 0.8945], ["O", 0.0897, 0.9282, 0.7972], ["O", 0.3613, 0.5307, 0.9557], ["Hf", 0.3135, 0.2175, 0.5767], ["Hf", 0.4236, 0.4022, 0.7342], ["Hf", 0.5003, 0.7351, 0.5025], ["O", 0.5409, 0.2742, 0.7119], ["O", 0.9182, 0.9855, 0.9054], ["Hf", 0.3229, 0.186, 0.7941], ["O", 0.08, 0.2993, 0.6746], ["Hf", 0.7388, 0.9685, 0.5047], ["O", 0.9192, 0.1096, 0.5883], ["Hf", 0.1343, 0.6501, 0.7257], ["O", 0.357, 0.6588, 0.5245], ["O", 0.6269, 0.0188, 0.7211], ["O", 0.4599, 0.2973, 0.7823], ["Hf", 0.4143, 0.7125, 0.75], ["O", 0.9086, 0.2203, 0.8232], ["O", 0.1641, 0.9826, 0.9169], ["O", 0.7514, 0.19, 0.7421], ["Hf", 0.208, 0.407, 0.8675], ["Hf", 0.4498, 0.963, 0.8332], ["Ba", 0.7478, 0.0802, 0.8582], ["O", 0.0589, 0.0773, 0.6601], ["Hf", 0.1038, 0.7163, 0.6119], ["O", 0.6738, 0.6492, 0.9735], ["O", 0.9982, 0.846, 0.6303], ["O", 0.393, 0.3984, 0.464], ["O", 0.8669, 0.24, 0.6707], ["Hf", 0.9687, 0.7875, 0.5052], ["O", 0.0853, 0.6606, 0.4715], ["O", 0.3413, 0.8835, 0.8697], ["Hf", 0.1022, 0.1621, 0.7119], ["Ba", 0.7394, 0.2339, 0.5685], ["O", 0.6652, 0.2536, 0.8074], ["O", 0.5968, 0.6227, 0.5384], ["O", 0.1521, 0.2275, 0.591], ["O", 0.4802, 0.658, 0.6131], ["O", 0.6323, 0.166, 0.6459], ["Hf", 0.5822, 0.1679, 0.7632], ["O", 0.2414, 0.8265, 0.6057], ["O", 0.6392, 0.8337, 0.489], ["O", 0.376, 0.0691, 0.9415], ["O", 0.395, 0.1429, 0.8486], ["O", 0.878, 0.9876, 0.8038], ["O", 0.1557, 0.1788, 0.7749], ["O", 0.2045, 0.2494, 0.9001], ["Hf", 0.5243, 0.3048, 0.6511], ["Hf", 0.6271, 0.8843, 0.7624], ["Hf", 0.4817, 0.4476, 0.9295], ["O", 0.6038, 0.6171, 0.4623], ["Hf", 0.4898, 0.0223, 0.5431], ["O", 0.8919, 0.8187, 0.7155], ["O", 0.3906, 0.3761, 0.8834], ["O", 0.8443, 0.6525, 0.489], ["Hf", 0.7479, 0.1225, 0.6865], ["O", 0.1232, 0.784, 0.8637], ["O", 0.1844, 0.545, 0.7797], ["Hf", 0.3572, 0.7255, 0.5817], ["O", 0.0195, 0.7005, 0.7828], ["O", 0.5992, 0.0228, 0.8015], ["Hf", 0.132, 0.3853, 0.7722], ["O", 0.2354, 0.5731, 0.8624], ["O", 0.8376, 0.4224, 0.4721], ["O", 0.8493, 0.5048, 0.9049], ["O", 0.3058, 0.2328, 0.5073], ["O", 0.6157, 0.3871, 0.5023], ["Ba", 0.2796, 0.7244, 0.9209], ["O", 0.0593, 0.9232, 0.488], ["O", 0.0088, 0.5848, 0.5885], ["O", 0.7679, 0.1337, 0.4921], ["O", 0.5269, 0.0366, 0.4873], ["O", 0.4524, 0.2861, 0.9493], ["O", 0.7402, 0.6383, 0.6206], ["Hf", 0.8745, 0.512, 0.6067], ["O", 0.0839, 0.1443, 0.9681], ["Hf", 0.9316, 0.8467, 0.7723], ["O", 0.2976, 0.6284, 0.7159], ["O", 0.0599, 0.4863, 0.7242], ["O", 0.066, 0.4445, 0.9049], ["O", 0.1106, 0.8325, 0.7205], ["Hf", 0.9989, 0.2135, 0.6223], ["O", 0.5985, 0.0889, 0.9792], ["Hf", 0.362, 0.2059, 0.9035], ["O", 0.8029, 0.4208, 0.8294], ["O", 0.8799, 0.5087, 0.6658], ["O", 0.0878, 0.0875, 0.8523], ["Hf", 0.8135, 0.3085, 0.7829], ["Hf", 0.9845, 0.5334, 0.9453], ["Ba", 0.2321, 0.4569, 0.6529], ["O", 0.6063, 0.4045, 0.6129], ["O", 0.0586, 0.4023, 0.8304], ["O", 0.9314, 0.698, 0.9457], ["Ba", 0.7772, 0.8683, 0.6067], ["O", 0.4384, 0.4358, 0.6761], ["O", 0.5589, 0.5611, 0.891], ["Hf", 0.9325, 0.3841, 0.7003], ["Hf", 0.9248, 0.3758, 0.8676], ["Ba", 0.423, 0.0241, 0.6804], ["O", 0.065, 0.7688, 0.5515], ["O", 0.1076, 0.6468, 0.667], ["Hf", 0.1831, 0.9375, 0.8553], ["O", 0.5685, 0.758, 0.7271], ["O", 0.2381, 0.6077, 0.5943], ["O", 0.4233, 0.0999, 0.7569], ["O", 0.7644, 0.803, 0.7787], ["Hf", 0.4565, 0.3321, 0.5166], ["Hf", 0.1576, 0.671, 0.8196], ["O", 0.2586, 0.3405, 0.8158], ["O", 0.3847, 0.2304, 0.6314], ["Hf", 0.7063, 0.5984, 0.9164]]}, "structure_after_r2scan": {"lattice_angstrom": [[11.81, 0.0, 0.0], [0.0, 11.81, 0.0], [0.0, 0.0, 33.481]], "sites_fractional": [["In", 0.9858, 0.9825, 0.4364], ["In", 0.2756, 0.2712, 0.4471], ["In", 0.968, 0.5348, 0.4453], ["In", 0.2327, 0.7465, 0.4437], ["In", 0.4729, 0.9648, 0.4359], ["In", 0.7654, 0.2687, 0.4522], ["In", 0.5031, 0.5003, 0.4292], ["In", 0.7378, 0.7492, 0.4405], ["P", 0.1172, 0.383, 0.4081], ["P", 0.3667, 0.1241, 0.3996], ["P", 0.126, 0.8724, 0.3942], ["P", 0.3615, 0.6265, 0.3957], ["P", 0.6331, 0.3604, 0.3972], ["P", 0.8766, 0.1365, 0.4004], ["P", 0.6206, 0.8737, 0.3924], ["P", 0.8618, 0.6332, 0.3914], ["In", 0.0049, 0.2548, 0.3558], ["In", 0.249, 0.0011, 0.3519], ["In", 0.9997, 0.7492, 0.3509], ["In", 0.2412, 0.4931, 0.3546], ["In", 0.4976, 0.2439, 0.3534], ["In", 0.753, 0.0055, 0.354], ["In", 0.4946, 0.7465, 0.3517], ["In", 0.746, 0.4936, 0.3517], ["P", 0.125, 0.125, 0.3086], ["P", 0.375, 0.375, 0.3086], ["P", 0.125, 0.625, 0.3086], ["P", 0.375, 0.875, 0.3086], ["P", 0.625, 0.125, 0.3086], ["P", 0.875, 0.375, 0.3086], ["P", 0.625, 0.625, 0.3086], ["P", 0.875, 0.875, 0.3086], ["In", 0.0, 0.0, 0.2646], ["In", 0.25, 0.25, 0.2646], ["In", 0.0, 0.5, 0.2646], ["In", 0.25, 0.75, 0.2646], ["In", 0.5, 0.0, 0.2646], ["In", 0.75, 0.25, 0.2646], ["In", 0.5, 0.5, 0.2646], ["In", 0.75, 0.75, 0.2646], ["P", 0.125, 0.375, 0.2205], ["P", 0.375, 0.125, 0.2205], ["P", 0.125, 0.875, 0.2205], ["P", 0.375, 0.625, 0.2205], ["P", 0.625, 0.375, 0.2205], ["P", 0.875, 0.125, 0.2205], ["P", 0.625, 0.875, 0.2205], ["P", 0.875, 0.625, 0.2205], ["In", 0.0, 0.25, 0.1764], ["In", 0.25, 0.0, 0.1764], ["In", 0.0, 0.75, 0.1764], ["In", 0.25, 0.5, 0.1764], ["In", 0.5, 0.25, 0.1764], ["In", 0.75, 0.0, 0.1764], ["In", 0.5, 0.75, 0.1764], ["In", 0.75, 0.5, 0.1764], ["P", 0.125, 0.125, 0.1323], ["P", 0.375, 0.375, 0.1323], ["P", 0.125, 0.625, 0.1323], ["P", 0.375, 0.875, 0.1323], ["P", 0.625, 0.125, 0.1323], ["P", 0.875, 0.375, 0.1323], ["P", 0.625, 0.625, 0.1323], ["P", 0.875, 0.875, 0.1323], ["In", 0.0048, 0.9989, 0.0841], ["In", 0.2543, 0.2453, 0.0882], ["In", 0.0028, 0.498, 0.0882], ["In", 0.2502, 0.758, 0.0864], ["In", 0.4924, 0.002, 0.0873], ["In", 0.7508, 0.2491, 0.0894], ["In", 0.5002, 0.4989, 0.0892], ["In", 0.7541, 0.7467, 0.0898], ["P", 0.1383, 0.3783, 0.0443], ["P", 0.3565, 0.1135, 0.0404], ["P", 0.1392, 0.8838, 0.0354], ["P", 0.3904, 0.6372, 0.0455], ["P", 0.6188, 0.3656, 0.0455], ["P", 0.8745, 0.1338, 0.0424], ["P", 0.6298, 0.8763, 0.0494], ["P", 0.8702, 0.6158, 0.046], ["In", 0.9986, 0.2676, 0.0021], ["In", 0.2282, 0.0314, 0.9774], ["In", 0.9936, 0.7504, 0.0058], ["In", 0.2526, 0.5231, 0.0051], ["In", 0.5087, 0.2211, 0.004], ["In", 0.7482, 0.9976, 0.0034], ["In", 0.5417, 0.7377, 0.0016], ["In", 0.7439, 0.4847, 0.0011], ["O", 0.9222, 0.3493, 0.6002], ["O", 0.3662, 0.864, 0.7252], ["O", 0.4817, 0.547, 0.7619], ["O", 0.3682, 0.3874, 0.5599], ["Ba", 0.7605, 0.639, 0.7132], ["Hf", 0.8467, 0.8504, 0.93], ["Ba", 0.1109, 0.9851, 0.5665], ["Hf", 0.9926, 0.9262, 0.6827], ["O", 0.2951, 0.0044, 0.8071], ["O", 0.1214, 0.6082, 0.9762], ["O", 0.999, 0.0422, 0.7367], ["O", 0.268, 0.7604, 0.7858], ["O", 0.2706, 0.3446, 0.7352], ["O", 0.991, 0.2848, 0.7515], ["O", 0.468, 0.8466, 0.5489], ["Ba", 0.5719, 0.4523, 0.8252], ["O", 0.4624, 0.8296, 0.9571], ["Hf", 0.5309, 0.9747, 0.9401], ["O", 0.8471, 0.8879, 0.4581], ["O", 0.881, 0.8818, 0.9885], ["O", 0.6581, 0.0036, 0.5576], ["Hf", 0.0109, 0.0988, 0.799], ["O", 0.4954, 0.8308, 0.7972], ["O", 0.8363, 0.9895, 0.669], ["Hf", 0.6171, 0.5712, 0.5954], ["O", 0.5049, 0.199, 0.5514], ["O", 0.9306, 0.2409, 0.9036], ["O", 0.8147, 0.4314, 0.7405], ["Hf", 0.039, 0.1111, 0.9106], ["O", 0.7662, 0.4933, 0.5595], ["O", 0.235, 0.0563, 0.7144], ["O", 0.3398, 0.0527, 0.5698], ["O", 0.3925, 0.8206, 0.4622], ["O", 0.7008, 0.9294, 0.9445], ["Hf", 0.7213, 0.5279, 0.504], ["O", 0.5515, 0.0004, 0.8829], ["O", 0.8564, 0.8861, 0.5358], ["Ba", 0.1883, 0.5212, 0.5321], ["Hf", 0.232, 0.9249, 0.7531], ["O", 0.6496, 0.4443, 0.949], ["O", 0.9156, 0.4205, 0.9822], ["O", 0.7563, 0.7475, 0.8949], ["O", 0.095, 0.9303, 0.7979], ["O", 0.366, 0.5306, 0.9567], ["Hf", 0.3185, 0.218, 0.5773], ["Hf", 0.4295, 0.4044, 0.7347], ["Hf", 0.503, 0.7365, 0.5026], ["O", 0.5464, 0.2791, 0.7125], ["O", 0.921, 0.9885, 0.907], ["Hf", 0.3272, 0.1892, 0.7938], ["O", 0.0848, 0.2991, 0.6749], ["Hf", 0.7397, 0.9697, 0.504], ["O", 0.9234, 0.1064, 0.5897], ["Hf", 0.1373, 0.6528, 0.7264], ["O", 0.3587, 0.6618, 0.5248], ["O", 0.6314, 0.0213, 0.7216], ["O", 0.4651, 0.3, 0.783], ["Hf", 0.419, 0.7153, 0.7501], ["O", 0.9139, 0.2234, 0.8242], ["O", 0.168, 0.9837, 0.9175], ["O", 0.7557, 0.1932, 0.7426], ["Hf", 0.2124, 0.4085, 0.868], ["Hf", 0.4546, 0.9673, 0.8336], ["Ba", 0.7515, 0.0836, 0.8588], ["O", 0.0631, 0.0766, 0.6608], ["Hf", 0.1086, 0.7152, 0.6123], ["O", 0.6769, 0.6523, 0.9734], ["O", 0.0035, 0.8454, 0.6309], ["O", 0.3947, 0.3999, 0.4639], ["O", 0.8741, 0.2381, 0.6718], ["Hf", 0.9693, 0.7863, 0.505], ["O", 0.0863, 0.6604, 0.4713], ["O", 0.3466, 0.8869, 0.8702], ["Hf", 0.1045, 0.162, 0.7124], ["Ba", 0.7422, 0.2323, 0.5691], ["O", 0.6706, 0.2559, 0.8083], ["O", 0.5989, 0.6231, 0.5381], ["O", 0.1563, 0.225, 0.591], ["O", 0.4892, 0.6656, 0.6135], ["O", 0.638, 0.1691, 0.6467], ["Hf", 0.5877, 0.1708, 0.7639], ["O", 0.2437, 0.827, 0.6044], ["O", 0.6414, 0.8334, 0.4887], ["O", 0.3797, 0.0723, 0.9419], ["O", 0.4005, 0.1462, 0.8485], ["O", 0.8836, 0.9906, 0.8057], ["O", 0.1595, 0.18, 0.7753], ["O", 0.2102, 0.2511, 0.901], ["Hf", 0.5294, 0.3087, 0.6518], ["Hf", 0.6304, 0.8864, 0.7628], ["Hf", 0.4856, 0.4496, 0.9296], ["O", 0.6045, 0.6169, 0.4621], ["Hf", 0.4941, 0.0235, 0.5431], ["O", 0.8994, 0.8168, 0.7167], ["O", 0.3948, 0.3786, 0.8835], ["O", 0.8448, 0.6542, 0.4888], ["Hf", 0.7527, 0.1228, 0.6872], ["O", 0.1293, 0.7857, 0.8641], ["O", 0.1882, 0.5471, 0.78], ["Hf", 0.3625, 0.7272, 0.5819], ["O", 0.025, 0.7034, 0.783], ["O", 0.6036, 0.026, 0.8019], ["Hf", 0.1363, 0.3875, 0.7726], ["O", 0.2405, 0.5743, 0.8625], ["O", 0.8405, 0.4245, 0.4717], ["O", 0.8539, 0.5075, 0.9055], ["O", 0.3143, 0.2281, 0.5064], ["O", 0.6208, 0.3846, 0.5011], ["Ba", 0.2836, 0.7253, 0.9208], ["O", 0.0631, 0.9199, 0.4879], ["O", 0.018, 0.5776, 0.5902], ["O", 0.7712, 0.1352, 0.4926], ["O", 0.5352, 0.0355, 0.4873], ["O", 0.4603, 0.2872, 0.9489], ["O", 0.7484, 0.6414, 0.6203], ["Hf", 0.8792, 0.5101, 0.6066], ["O", 0.0877, 0.1456, 0.9687], ["Hf", 0.9355, 0.8495, 0.7734], ["O", 0.3006, 0.6315, 0.7166], ["O", 0.0649, 0.4869, 0.7241], ["O", 0.0711, 0.4467, 0.9056], ["O", 0.1176, 0.8352, 0.7204], ["Hf", 0.0033, 0.2126, 0.6227], ["O", 0.5997, 0.0886, 0.9804], ["Hf", 0.3676, 0.2083, 0.9034], ["O", 0.8085, 0.4237, 0.8299], ["O", 0.8833, 0.5061, 0.6655], ["O", 0.0917, 0.089, 0.8532], ["Hf", 0.8188, 0.3111, 0.7834], ["Hf", 0.988, 0.5347, 0.9456], ["Ba", 0.2344, 0.4586, 0.6547], ["O", 0.612, 0.4102, 0.6145], ["O", 0.0635, 0.4051, 0.8309], ["O", 0.9358, 0.7003, 0.9459], ["Ba", 0.7863, 0.8721, 0.6064], ["O", 0.4414, 0.4383, 0.6765], ["O", 0.5613, 0.5652, 0.8915], ["Hf", 0.9368, 0.3847, 0.7008], ["Hf", 0.9296, 0.378, 0.868], ["Ba", 0.4282, 0.0284, 0.6809], ["O", 0.0603, 0.7644, 0.5522], ["O", 0.1114, 0.6489, 0.6675], ["Hf", 0.1882, 0.9394, 0.8556], ["O", 0.5737, 0.7604, 0.7272], ["O", 0.2453, 0.6085, 0.5955], ["O", 0.4283, 0.1031, 0.7567], ["O", 0.7681, 0.8067, 0.7794], ["Hf", 0.4602, 0.3306, 0.5159], ["Hf", 0.163, 0.6727, 0.8198], ["O", 0.2622, 0.3421, 0.8162], ["O", 0.3905, 0.2339, 0.6315], ["Hf", 0.7094, 0.6012, 0.9165]]}, "definitions": "The barrier for holes is the channel's valence edge less the insulator's, and that for electrons is the insulator's conduction edge less the channel's. By our own rule, the glass's valence edge passes over one filled level for every 20 anions, which in oxides usually puts it 0.2 to 0.7 eV under the highest, and with nitrogen can put it further. Its conduction edge passes over up to as many empty levels that are spread over fewer than ten atoms.", "run_times": ["r²SCAN and HSE06 on the channel's crystal in our DFT code (8 atoms): 28 s on 16 vCPUs (AMD EPYC).", "melt, quench and vibrations of the glass with PET-MAD, 6 runs (98 atoms): 853 to 956 s each on 4 vCPUs (Intel Xeon).", "r²SCAN relaxation of the glass in our DFT code, 6 runs (98 atoms): 169 to 1,075 s each on 16 vCPUs (AMD EPYC, Intel Xeon).", "levels of the glass in our DFT code, once with HSE06 and twice with dielectric-dependent PBE0, 6 runs (98 atoms): 490 to 875 s each on 16 vCPUs (AMD EPYC, Intel Xeon).", "melt and quench of the insulator on the channel with PET-MAD, 10 runs (240 atoms): 676 to 1,256 s each on 16 vCPUs (AMD EPYC, Intel Xeon).", "r²SCAN relaxation of the stack in our DFT code, 10 runs (240 atoms): 362 to 948 s each on 16 vCPUs (AMD EPYC, Intel Xeon)."]}